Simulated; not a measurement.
{"formula": "PtSn(NH3)4Cl6", "space_group": "Cmce", "property": "orbital make-up of the electronic states", "method": {"name": "r²SCAN+rVV10, with Löwdin's projections of the states", "program": "our DFT code", "known_error": "In our tests on 61 crystals, our DFT code and VASP agreed within 0.05 eV on a centre and 1 point on a share nine times in ten, but another choice of orbitals often changes a share by 10 to 60% of itself, and typically moves a centre by 0.1 eV, or by 0.3 for an early metal's d and 0.7 for a metal's p."}, "notes": ["Our DFT code projects the states on free atoms' orbitals, made orthogonal by Löwdin's method, and our own script averages over energy, so counts and shares are approximate.", "A shell's centre is the mean energy of the middle 80% of its filled states, over all its element's atoms, and its marks are the means around their 10% and 90% points. Its count includes its share of the bonds, so a formally empty shell has one too.", "What a shell has below the lowest energy that is counted, as in the 2s bands of N, O and F, is left out, so its count can be short.", "Energies are from the valence-band top, and states are counted down to −12 eV, or −17 for Sn 5s. A shell may have gaps between its marks, so its centre is a mean and needn't be a level. Weight in a distant band can pull a mark far out, and the centre too.", "The shares of the highest filled and the lowest empty state are means over any states that are degenerate with them. Those within 0.3 eV can differ, since a flatter band nearby can outweigh that state.", "The rest of the states lies in shells that aren't named, such as most elements' outer s, or in no orbital, as between the atoms. Most metals' empty p shells aren't projected on, so their neighbours' counts and shares take in part of that weight.", "These states are calculated without spin–orbit coupling, which would split Pt 5d and Sn 5p.", "The remaining notes are on the crystal's structure and ground state.", "In a crystal of molecules, the gap in r²SCAN+rVV10 was typically 35 to 45% narrower than by G₀W₀ in our tests.", "With spin–orbit coupling a gap in r²SCAN+rVV10 is usually too narrow, so it needn't be nearer the real one than the gap without."], "structure": {"cell": {"a": 11.68, "b": 10.938, "c": 10.329}, "sites": [["Pt", "4a", 0, 0, 0], ["Sn", "4b", 0.5, 0, 0], ["N", "16g", 0.1251, 0.1026, 0.0867], ["H", "16g", 0.1024, 0.1916, 0.1018], ["H", "16g", 0.1449, 0.0658, 0.1748], ["H", "16g", 0.1983, 0.1046, 0.0327], ["Cl", "8f", 0, 0.1857, 0.3705], ["Cl", "16g", 0.149, 0.0893, 0.6387]], "relaxed_in": "r²SCAN+rVV10", "starting_structure": "a measured one from the Crystallography Open Database"}, "values": {"filled_shells": {"Pt 5d": {"electrons_per_atom": 8.6, "centre_eV": -0.99, "lower_mark_eV": -5.7, "upper_mark_eV": 0.0}, "Sn 5s": {"electrons_per_atom": 1.1, "centre_eV": -8.82, "lower_mark_eV": -15.6, "upper_mark_eV": -6.9}, "Sn 5p": {"electrons_per_atom": 1.1, "centre_eV": -4.12, "lower_mark_eV": -4.4, "upper_mark_eV": -3.6}, "N 2p": {"electrons_per_atom": 4.2, "centre_eV": -6.46, "lower_mark_eV": -7.8, "upper_mark_eV": -3.4}, "H 1s": {"electrons_per_atom": 0.4, "centre_eV": -7.31, "lower_mark_eV": -7.9, "upper_mark_eV": -4.6}, "Cl 3p": {"electrons_per_atom": 5.5, "centre_eV": -2.29, "lower_mark_eV": -4.3, "upper_mark_eV": -1.4}}, "shares_within_0.3_eV_of_the_valence_band_top_percent": {"Pt 5d": 73, "Cl 3p": 7, "N 2p": 3, "the rest": 16}, "shares_within_0.3_eV_of_the_conduction_band_bottom_percent": {"Cl 3p": 48, "Sn 5s": 43, "the rest": 8}, "shares_of_the_highest_filled_state_percent": {"Pt 5d": 72, "Cl 3p": 8, "N 2p": 3, "the rest": 16}, "shares_of_the_lowest_empty_state_percent": {"Cl 3p": 46, "Sn 5s": 44, "Pt 5d": 1, "H 1s": 1, "the rest": 8}}, "ground_state": {"method": "r²SCAN+rVV10", "program": "our DFT code", "energy_above_hull_meV_per_atom": 33, "magnetic_order": "none"}, "run_times": {"this_property": ["Our DFT code, r²SCAN+rVV10 single point with density of states (48 atoms, 48 k-points, 294-point k-mesh for the density of states): 49 s on 16 vCPUs (AMD EPYC)."]}}